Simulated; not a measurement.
{"formula": "YRhSn", "space_group": "P-62m", "property": "phonon-limited electrical resistivity", "method": {"name": "An attempt at harmonic phonons and their coupling to the electrons by linear response in r²SCAN, without spin–orbit coupling, and then at the Boltzmann equation, whose result our own script scales to the converged plasma energy", "program": "dft", "known_error": "In our tests, several metals that have been made had an imaginary phonon in PBEsol, and of the 48 that didn't, three had one in r²SCAN."}, "notes": ["The DFT code relaxed the crystal again in r²SCAN, where its volume is the same. Linear response gave its harmonic phonons and their coupling to the electrons, on a mesh that stands for a supercell 15 Å wide. The electrons' smearing of 0.4 eV, with which the phonons were calculated, can hide a weak charge-density wave. For the sums over the Fermi surface, the phonons and their coupling were interpolated onto a much denser mesh."], "caution": "Some of these results are doubtful; see the notes after them.", "values": {"resistivity_300K_microohm_cm": null}, "structure": {"cell": {"a": 7.556, "c": 3.812}, "sites": [["Y", "3f", 0.4056, 0, 0], ["Rh", "1a", 0, 0, 0], ["Rh", "2d", "1/3", "2/3", 0.5], ["Sn", "3g", 0.7383, 0, 0.5]], "relaxed_in": "r²SCAN", "starting_structure": "a calculated one from the Materials Project"}, "ground_state": {"method": "r²SCAN", "program": "dft", "energy_above_hull_meV_per_atom": 0, "magnetic_order": "none"}, "notes_on_the_results": {"notes": ["No value is given. Its phonons are real at the calculated wavevectors but come out imaginary between them, as they do in a crystal that is nearly unstable, or on a mesh that is too coarse. There were 2 runs, in which the phonons' mesh, the k-points and the Fermi surface's mesh stood for supercells of the following widths. At 11, 34 and 91 Å, a calculated phonon was imaginary, at 1.5i meV. At 15, 30 and 106 Å, some phonons came out imaginary between the calculated wavevectors, and λ was 0.64. No larger mesh was tried, by our limits on a calculation's memory and time.", "The run's numbers follow all the same. They may be far off.", "By the Boltzmann equation, phonons give a perfect crystal 64.5 μΩ cm at 300 K, as the inverse of its mean conductivity. It is 75.0 in the plane of a and b, and 50.3 along c.", "Carriers, in r²SCAN: a plasma energy of 3.34 eV, 0.53 states per eV per atom at the Fermi level, and a root mean square speed of 0.41 × 10⁶ m/s. The plasma energy is a root mean square over directions. It is 2.77 in the plane of a and b, and 4.26 along c. The density of states is averaged over much less than 0.1 eV, and a mean over that range differs from it.", "Scattering: λ = 0.64, and λ_tr = 0.83 with each collision counted by how much it turns the current. Half of λ_tr comes from phonons under 4.2 meV. The lifetime, by Drude's formula, is 6.80 fs.", "In μΩ cm, the resistivity is 1207 λ_tr over the square of the plasma energy in eV, times 0.99 for how fully 300 K excites the phonons, and times 0.72 for the rest: the current favours the states that scatter least, and the bands change within kT of the Fermi level. With only the temperature and the phonons' excitation changed, as in Ziman's formula, it rises by 0.342% per K at 300 K, and falls to 14 μΩ cm at 77 K, where that formula errs high. Half of the resistivity at 77 K comes from phonons under 3.5 meV.", "The mean free path, weighted by the current, is 4.57 nm. A square wire 8 nm wide along c, the best of three directions at right angles, would have 66.4 μΩ cm, if its walls scatter every electron diffusely. Wires in other directions may differ: in our two tests on cubic metals, they gave up to 7% more in NiAl, and about twice as much in ReO₃.", "By Drude's formula, the resistivity is scaled from the plasma energy on the Fermi surface's mesh to the converged one. The mean free path isn't scaled, and its change with the mesh isn't given. With an eighth of the points on the mesh for the Fermi surface, the resistivity comes out 11% higher, and changes by up to 16% along single directions, and the wire's differs by 15%. That is usually mostly the coarser mesh's own error, and no error bar. The full mesh's density of states is within 3% of the converged one. These numbers are from the run at 15, 30 and 106 Å. The usual correction of the interpolated phonons, from the Fermi surface's mesh, couldn't be had, so they are interpolated plainly, which can put λ a fifth or more off."]}, "run_times": {"this_property": ["r²SCAN single point, 2 runs (9 atoms): 8 s (54 k-points) and 32 s (637 k-points) on 4 vCPUs (AMD EPYC).", "r²SCAN relaxation (9 atoms, 250 k-points, 2 steps): 24 s on 4 vCPUs (AMD EPYC).", "r²SCAN DFPT electron–phonon coupling with its ground state, Boltzmann resistivity and Eliashberg equations, stopped early after an imaginary phonon (9 atoms, 324 k-points, 12-point q-mesh): 27 min on 60 vCPUs (AMD EPYC).", "r²SCAN DFPT electron–phonon coupling with its ground state, Boltzmann resistivity and Eliashberg equations (9 atoms, 128 k-points, 16-point q-mesh, 5,488-point fine k- and q-mesh): 26 min on 60 vCPUs (AMD EPYC).", "Together these used 54 vCPU-hours."]}}